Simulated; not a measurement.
{"material": "amorphous P₁₀As₅Te₅₀S₃₅", "nominal_atomic_percent": {"As": 5.0, "P": 10.0, "S": 35.0, "Te": 50.0}, "how_its_cells_were_made": "A learned potential (a NEP) cooled 6 melts of about 100 atoms (starting temperature 1200 K) at 0.7 K/ps, under 0.3 GPa, and another, PET-MAD, annealed them. VASP, in r²SCAN+rVV10 without spin, then relaxed each glass's atoms and volume at 0 K. The melts were cooled under a load, which was chosen to bring six trial glasses near their measured densities. So fast a quench leaves more disorder than a real glass has, and the composition may really crystallise or unmix.", "cell": "Number 4 of 6. One cell's values scatter about the glass's.", "atoms_in_the_cell": {"As": 5, "P": 11, "S": 36, "Te": 52}, "structure": {"method": "A learned potential's quench, last relaxed in r²SCAN+rVV10 by our DFT code.", "cubic_cell_side_angstrom": 14.847, "positions_angstrom": {"As": [[4.9, 0.03, 7.8], [8.62, 10.91, 3.26], [6.78, 12.71, 10.44], [14.05, 8.18, 9.59], [2.92, 2.96, 7.83]], "P": [[1.1, 4.4, 12.97], [0.42, 2.58, 10.45], [4.2, 7.84, 11.48], [3.75, 2.22, 4.46], [2.04, 10.11, 10.53], [14.21, 12.66, 13.56], [14.47, 4.66, 9.92], [5.47, 13.51, 13.39], [4.13, 0.49, 13.06], [0.24, 10.77, 11.66], [4.26, 0.9, 1.5]], "S": [[4.65, 1.98, 8.91], [6.89, 14.39, 8.82], [12.47, 4.53, 9.89], [4.58, 11.85, 12.99], [14.74, 3.57, 14.24], [7.2, 14.01, 12.3], [0.51, 5.39, 8.32], [14.29, 12.61, 11.27], [2.92, 14.79, 11.61], [1.08, 9.31, 8.86], [4.87, 13.66, 1.77], [9.55, 10.92, 5.37], [2.57, 1.5, 6.08], [5.68, 1.99, 4.62], [2.79, 0.89, 3.05], [2.11, 3.11, 11.61], [13.9, 1.42, 11.14], [2.22, 8.58, 11.98], [1.15, 1.73, 8.7], [0.11, 5.79, 11.68], [0.99, 11.19, 13.55], [9.5, 12.84, 2.44], [2.85, 0.52, 14.79], [6.45, 13.68, 0.46], [14.59, 14.48, 14.03], [0.34, 8.78, 5.09], [12.7, 11.64, 14.37], [13.65, 9.29, 11.64], [3.56, 6.31, 10.1], [5.05, 9.34, 10.42], [10.2, 9.63, 2.32], [2.63, 5.5, 13.78], [10.8, 1.23, 12.76], [12.8, 9.34, 8.12], [3.1, 4.12, 4.1], [5.19, 2.17, 12.9]], "Te": [[11.1, 7.69, 7.69], [12.17, 12.51, 6.77], [9.9, 2.04, 1.48], [5.24, 5.26, 2.11], [2.59, 4.52, 1.36], [12.75, 7.84, 0.38], [11.43, 6.81, 13.01], [14.53, 2.99, 3.87], [3.89, 11.34, 6.87], [10.27, 14.63, 14.55], [8.12, 14.55, 3.57], [2.9, 10.8, 2.02], [1.28, 7.13, 3.54], [8.64, 3.54, 4.81], [6.35, 10.35, 7.8], [8.63, 4.84, 7.25], [7.98, 12.36, 6.55], [8.88, 8.93, 9.71], [12.94, 9.08, 4.2], [11.77, 0.18, 5.56], [8.61, 8.17, 1.05], [5.5, 6.11, 8.67], [14.57, 13.05, 7.91], [5.48, 9.71, 1.83], [9.95, 9.88, 13.28], [7.5, 2.34, 14.8], [11.26, 1.52, 8.16], [6.08, 12.94, 4.55], [1.24, 13.21, 5.53], [9.23, 6.21, 10.43], [14.66, 12.09, 3.52], [6.34, 6.2, 14.56], [3.41, 13.04, 9.03], [8.42, 6.12, 3.13], [9.38, 12.53, 9.85], [7.47, 7.82, 5.12], [14.16, 1.34, 1.75], [3.53, 7.0, 6.77], [12.76, 14.02, 2.76], [10.88, 4.49, 14.59], [10.77, 12.35, 12.23], [12.33, 3.85, 7.15], [11.68, 3.17, 4.4], [11.9, 6.73, 5.13], [1.28, 8.73, 1.3], [4.73, 7.72, 4.43], [8.59, 2.49, 8.62], [7.46, 9.61, 11.99], [8.9, 2.87, 12.5], [12.44, 5.56, 1.89], [4.83, 8.48, 14.2], [6.79, 5.34, 11.26]]}}, "density": {"method": "The volume that VASP's r²SCAN+rVV10 gave after the learned potential's quench.", "known_error": "It was about 4% under the measured density in 32 chalcogenide glasses and films.", "g_per_cm3": 4.32}, "thermal_conductivity": {"method": "Calculated by the harmonic theory of Allen and Feldman, in r²SCAN+rVV10 without spin, by our plane-wave PAW DFT code. That relaxed the cell's atoms again at its volume, to 0.003 eV/Å, and found its force constants by perturbation theory, at 300 eV and Γ. They were interpolated to 4×4×4 wavevectors. The long-ranged forces of the Born charges are left out in this cell, where the filled and empty levels at that k-point, which may be a defect's, lie within 0.5 eV, and the levels there are smeared by 0.05 eV. A mode's diffusivity sums its couplings to the others by the heat flux, and we gave that sum's delta function a Gaussian's standard deviation of 0.38 meV, which is four spacings of the lower half of the modes. The modes have Bose–Einstein statistics, and the structure is frozen at every temperature. Anharmonicity, the long free paths of sound waves, any electrons' heat and a film's interfaces are left out.", "known_error": "It usually reads low, and it failed its check on changes. For about 35 chalcogenide glasses and films at room temperature, it gave a median of about 0.75 of the measured value, and 0.6 to 1.15 for eight in ten. Most bulk selenides read about 0.7, as did Ge₂Sb₂Te₅, the best-measured film, while one laboratory's films and two Te-rich glasses mostly read high. It followed the changes among bulk Ge–Ga–Se glasses, but among like tellurides it did worse than assuming none. Other temperatures are unchecked, and many such glasses soften or crystallise below 600 K.", "at_300_k_w_per_m_k": 0.136, "along_x_y_and_z_at_300_k_w_per_m_k": [0.129, 0.113, 0.165], "by_temperature_w_per_m_k": {"100 K": 0.124, "150 K": 0.13, "200 K": 0.133, "250 K": 0.135, "300 K": 0.136, "400 K": 0.137, "500 K": 0.138, "600 K": 0.138}}, "run_times": ["r²SCAN+rVV10 relaxation, perturbation theory and Allen–Feldman sums in our DFT code (104 atoms): 1,010 s on 16 vCPUs (AMD EPYC)."]}